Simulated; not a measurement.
{"formula": "CrZn15", "space_group": "P-6m2", "property": "Bader charges", "method": {"name": "r²SCAN, with Bader's analysis of the density", "program": "our DFT code", "known_error": "In our tests on over 100 crystals, our DFT code's and VASP's mean charges of an element differed by 0.01 e in the median, and by about 0.3 e at most, in perchlorates, where our DFT code's match a calculation with all the electrons."}, "notes": ["Sites are numbered by element in the order of the structure's list, and are given only where an element's atoms differ by 0.05 e or more.", "A Bader charge is not an oxidation state: in a salt it's usually smaller, and in an alloy it also counts how the atoms share the space.", "Our own script averages the atoms' charges, and gives any maximum of the density on a bond between two like atoms of a non-metal or metalloid to those atoms.", "Electrons between the atoms, as in an electride, count as an atom's unless the density has a maximum there.", "The remaining notes are on the crystal's structure and ground state.", "r²SCAN puts the magnetic metals Cr, Fe and Co too low in energy beside many of their compounds, so one that has been made can seem unstable, most of all where that element is among its competing phases.", "r²SCAN can give a metal moments that are too large, or that the real one lacks, and can choose the wrong order."], "caution": "The crystal's structure or ground state is in some doubt; see the notes after the results.", "values": {"mean_charges_e": {"Cr": 0.54, "Zn": -0.04}, "charges_of_unlike_sites_e": {"Zn1": -0.02, "Zn2": 0.04, "Zn3": -0.1, "Zn4": -0.01, "Zn5": -0.04}, "mean_basin_volumes_Å3": {"Cr": 12.8, "Zn": 14.2}}, "structure": {"cell": {"a": 5.483, "c": 8.68}, "sites": [["Cr", "1a", 0, 0, 0], ["Zn", "1b", 0, 0, 0.5], ["Zn", "2h", "1/3", "2/3", 0.2499], ["Zn", "3j", 0.5015, 0.4985, 0], ["Zn", "3k", 0.4997, 0.5003, 0.5], ["Zn", "6n", 0.834, 0.166, 0.2516]], "relaxed_in": "r²SCAN", "starting_structure": "a calculated one from the Alexandria database"}, "ground_state": {"method": "r²SCAN", "program": "our DFT code", "energy_above_hull_meV_per_atom": 22, "magnetic_order": "antiferromagnetic"}, "notes_on_the_results": {"notes": ["The remaining notes are on the crystal's structure and ground state.", "A non-collinear magnetic order, of which none was calculated, is likely to be lower."]}, "run_times": {"this_property": ["Our DFT code, r²SCAN single point with Bader charges (32 atoms, 504 k-points, spin-polarised): 12 min on 16 vCPUs (AMD EPYC)."]}}